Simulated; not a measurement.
{"formula": "Rb2B12H12", "space_group": "Fm-3", "property": "elastic stiffness", "method": {"name": "r²SCAN, from the stresses under strains of about 1% with the atoms relaxed, at 0 K", "program": "dft", "known_error": "In our tests of r²SCAN on semiconductors and insulators without moments, the bulk modulus was typically 6% from the measured one (167 crystals), and the shear modulus 4%, mostly too high (57)."}, "notes": ["The constants are the independent ones, in Voigt's notation.", "The first three moduli are a polycrystal's, as Hill's means of Reuss's and Voigt's bounds, and they give the sound speeds and the Debye temperature. The hydrostatic bulk modulus is a single crystal's, in the limit of zero pressure. The minimum conductivity is Cahill's estimate of what vibrations alone would carry in the same solid fully disordered, at high temperature, and isn't the crystal's.", "An elastically stable crystal can still have unstable vibrations.", "The remaining notes are on the crystal's structure and ground state.", "The gap in r²SCAN is typically 20 to 30% too narrow, by our tests."], "values": {"bulk_modulus_GPa": 12.1, "shear_modulus_GPa": 6.1, "young_modulus_GPa": 15.6, "poisson_ratio": 0.28, "elastically_stable": true, "elastic_constants_GPa": {"C11": 19.4, "C12": 8.4, "C44": 6.5}, "density_g_per_cm3": 1.63, "hydrostatic_bulk_modulus_GPa": 12.1, "bulk_modulus_bounds_GPa": [12.1, 12.1], "shear_modulus_bounds_GPa": [6.1, 6.1], "universal_anisotropy_index": 0.01, "bulk_over_shear_modulus": 1.98, "young_moduli_along_x_y_z_GPa": [14.3, 14.3, 14.3], "linear_compressibilities_along_x_y_z_per_TPa": [27.6, 27.6, 27.6], "longitudinal_sound_speed_km_per_s": 3.52, "transverse_sound_speed_km_per_s": 1.93, "mean_sound_speed_km_per_s": 2.16, "debye_temperature_K": 278, "minimum_lattice_thermal_conductivity_W_per_m_K": 0.77}, "structure": {"cell": {"a": 10.843}, "sites": [["Rb", "8c", 0.25, 0.25, 0.25], ["B", "48h", 0, 0.0816, 0.1326], ["H", "48h", 0, 0.1384, 0.2273]], "relaxed_in": "r²SCAN", "starting_structure": "a calculated one from the Materials Project"}, "ground_state": {"method": "r²SCAN", "program": "dft", "energy_above_hull_meV_per_atom": 0, "magnetic_order": "none"}, "run_times": {"this_property": ["r²SCAN relaxation in a fixed cell for the elastic constants, 3 runs (26 atoms, 4×4×4 k-mesh): from 6 s (1 step) to 14 s (4 steps) on 16 vCPUs (AMD EPYC), summing to 32 s."]}}